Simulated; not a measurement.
{"series": "The residual resistivity of amorphous Ru–Al–C with Ru:Al about 4:1", "what_changes": "the share of C", "about": "These values are gathered from the members' own records, and the series may have further members that aren't given here. A pair of members is compared in the methods that have both. The methods disagree on it if two put it in opposite orders, each by more than any stated margin, and it's otherwise too close to tell if one is within that margin. Signs are counted likewise. A percentage is null where the mean size is within the margin. Agreement between methods doesn't show that they're right.", "quantities": [{"quantity": "the residual resistivity, in µΩ·cm", "methods_and_checks": ["The Kubo–Greenwood formula on plane-wave DFT in VASP, with our own extrapolation from an added scattering rate η to none, in three glasses of about 140 atoms that a learned potential quenched, with their atoms at rest after relaxations by a learned potential and then PBEsol. The cells' scatter leaves a value unsure by several per cent or more, in all the methods alike, so close members' order is unsure. We haven't tested the size of the glass's cell, or the speed of its quench. This method missed its lab check on glasses. r²SCAN (or PBEsol, for one with moments) was off by a factor of 1.5 on average, where our limit for passing is 1.35, against the measured resistivities of 14 amorphous alloys of transition metals with Si, Al or N. It was too low for 12 of them, and sevenfold too low for the richest in Si. It also put two of Ti with Si in the wrong order, among three pairs that differ only in composition. All were of two elements, only one had N, and none had Cu, Ru, Rh, Ir, B, C, O or two transition metals."], "members": [{"member": "10.0 at.% C", "note": "Up to 2 of a cell's light atoms ended within 1.6 Å of another, and so are bonded to each other.", "r²SCAN": 135.0, "PBEsol": 131.0, "LDA": 130.0}, {"member": "25.0 at.% C", "note": "Up to 4 of a cell's light atoms ended within 1.6 Å of another, and so are bonded to each other. A relaxation stopped early, with forces of up to 0.10 eV/Å and pressures of up to 0.1 GPa.", "r²SCAN": 174.0, "PBEsol": 167.0, "LDA": 166.0}, {"member": "40.0 at.% C", "note": "Up to 25 of a cell's light atoms ended within 1.6 Å of another, and so are bonded to each other.", "r²SCAN": 258.0, "PBEsol": 244.0, "LDA": 242.0}], "agreement": {"margin": 10.0, "all methods": {"on_each_member's_sign": {"agree": 3, "disagree": 0}, "on_each_pair's_order": {"agree": 3, "disagree": 0}}, "PBEsol against r²SCAN": {"on_each_member's_sign": {"agree": 3, "disagree": 0}, "on_each_pair's_order": {"agree": 3, "disagree": 0}, "mean_difference": -8.33, "mean_absolute_difference_as_percent_of_the_mean_size": 4.4, "mean_absolute_difference_in_changes_between_members_as_percent_of_their_mean_size": 8.1}, "LDA against r²SCAN": {"on_each_member's_sign": {"agree": 3, "disagree": 0}, "on_each_pair's_order": {"agree": 3, "disagree": 0}, "mean_difference": -9.67, "mean_absolute_difference_as_percent_of_the_mean_size": 5.1, "mean_absolute_difference_in_changes_between_members_as_percent_of_their_mean_size": 8.9}}}]}